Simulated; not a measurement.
{"formula": "ZrOF2", "space_group": "Pnna", "property": "effective masses", "method": {"name": "r²SCAN without spin–orbit coupling or phonons, as the bare bands' conductivity masses, averaged over each edge's carriers at 300 K", "program": "The DFT code and BoltzTraP2 26.3.1", "known_error": "In our tests against HSE06 with spin–orbit coupling, r²SCAN's mean masses were 8% off for the electrons of 12 semiconductors and 13% off for the holes of nine, which were mostly too light."}, "notes": ["A carrier's mass is the harmonic mean over directions.", "The distance to the next band is the least at one k-point, among the states within 0.1 eV of the edge.", "Values are capped at 50 mₑ. A heavier mass is only rough, and the interpolation's noise can make it far too light.", "The remaining notes are on the crystal's structure and ground state.", "The gap of a halide in r²SCAN is typically 25 to 35% too narrow, by our tests."], "structure": {"cell": {"a": 5.49, "b": 5.653, "c": 9.247}, "sites": [["Zr", "4c", 0.25, 0, 0.1181], ["O", "4d", 0.1539, 0.25, 0.25], ["F", "8e", 0.0732, 0.173, 0.9324]], "relaxed_in": "r²SCAN", "starting_structure": "a calculated one from the Alexandria database"}, "values": {"electron_mass_mₑ": 2.0, "electron_masses_by_direction_mₑ": {"along b": 0.84, "along c": 5.8, "along a": 5.9}, "electron_density_of_states_mass_mₑ": 3.2, "effective_density_of_conduction_states_at_300_K_per_cm3": 1.5e+20, "conduction_bottom_at": "Γ", "distance_to_the_next_conduction_band_eV": 0.0, "hole_mass_mₑ": 2.4, "hole_masses_by_direction_mₑ": {"along b": 0.81, "along a": "over 50", "along c": "over 50"}, "hole_density_of_states_mass_mₑ": 11, "effective_density_of_valence_states_at_300_K_per_cm3": 9.5e+20, "valence_top_at": "Γ", "distance_to_the_next_valence_band_eV": 0.0}, "ground_state": {"method": "r²SCAN", "program": "dft", "energy_above_hull_meV_per_atom": 123, "magnetic_order": "none"}, "notes_on_the_results": {"notes": ["Holes, whose edge lies at Γ: 0.81 mₑ along b, 320 along a and 550 along c, with a harmonic mean of 2.41. Their density-of-states mass, with all bands and valleys, is 11.2 mₑ. At the edge's own wavevector, the next band lies 0.02 eV lower. Among the states within 0.1 eV of the edge, that vertical distance falls to zero.", "The remaining notes are on the crystal's structure and ground state.", "Another structure of this formula, one from OQMD in space group Pca2_1, lies 78 meV per atom below the crystal."]}, "run_times": {"this_property": ["r²SCAN single point with band energies, 5 runs (16 atoms, 36 k-points): from 8 s (bands at 165 k-points) to 15 s (bands at 320 k-points) on 16 vCPUs (AMD EPYC), summing to 55 s.", "r²SCAN single point with band energies (16 atoms, 36 k-points, bands at 26 k-points): 12 s on 4 vCPUs (AMD EPYC).", "BoltzTraP2, band interpolation and Boltzmann transport (16 atoms, 7 bands, 471 irreducible k-points): 15 s on 4 vCPUs (AMD EPYC).", "Together these used 16 vCPU-minutes."]}}